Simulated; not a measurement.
{"title": "First ligand exchange, on hydroxylated monoclinic HfO₂(-111), with 2.3 terminal OH and 2.3 bridging OH per nm²: HfBr₄ binds at O–H and loses Br as HBr", "sort": "first ligand exchange", "process": "Steps of this sort occur in a precursor's half-cycle of atomic layer deposition. These molecules and this surface are one of many combinations that were calculated for comparison, and need not be a working process.", "equation": "O–H* + HfBr₄ → O–HfBr₃* + HBr", "notation": "A star marks what is bound to the surface.", "surface": "hydroxylated monoclinic HfO₂(-111), with 2.3 terminal OH and 2.3 bridging OH per nm²", "molecules": ["HfBr₄, hafnium tetrabromide", "HBr, hydrogen bromide"], "series": [{"series": "on several surfaces: HfBr₄ binds at X–H and loses Br as HBr", "what_changes": "the surface", "here": "hydroxylated monoclinic HfO₂(-111), with 2.3 terminal OH and 2.3 bridging OH per nm²"}, {"series": "on hydroxylated monoclinic HfO₂(-111), with 2.3 terminal OH and 2.3 bridging OH per nm²: MBr₄ binds at O–H and loses Br as HBr", "what_changes": "the central atom M", "here": "Hf"}, {"series": "on hydroxylated monoclinic HfO₂(-111), with 2.3 terminal OH and 2.3 bridging OH per nm²: HfL₄ binds at O–H and loses L as HL", "what_changes": "the ligand L", "here": "Br"}, {"series": "on hydroxylated monoclinic HfO₂(-111), with 2.3 terminal OH and 2.3 bridging OH per nm²: HfBr₄ loses one Br after another, the first as it arrives from the gas", "what_changes": "the number of ligands already lost", "here": 0}], "method": {"slab": "The slab was cut from the bulk crystal, with 3 trilayers, of which the lowest is held. Water was split on it, at places that were sought with the learned potential PET-MAD and ranked in r²SCAN+rVV10. Its back has the same ending, which is held too. The cell has r²SCAN+rVV10's own lattice constants. A terminal OH can lean over to bridge two Hf at almost no change of energy, so an adsorbate can move it. On the like face of ZrO₂ every OH is bridging. For this record DFT relaxed all but the 45 held atoms of the slab's 126 (Hf₃₆H₁₂O₇₈), in a periodic cell of 11.87 by 12.09 Å at 114° (1.31 nm²) that is 27.5 Å high.", "dft": "Plane-wave PAW DFT in our DFT code, with a cutoff of 540 eV (around which the plane waves fade out), the Γ point alone, Gaussian smearing of 0.01 eV and a dipole correction. Each gas is one molecule in a box, at the same cutoff. Structures were converged on r²SCAN+rVV10's own forces, to 0.03 eV/Å unless a doubt says otherwise, by our optimiser, in which a learned potential only chooses the next point. Each energy is then a single point with a search for lower electronic states, magnetic ones included. The values in HSE06-D3(BJ), rev-vdW-DF2, RPBE and ωB97M-V are such single points on r²SCAN+rVV10's structures, and not those methods' own minima or saddles. RPBE has no dispersion term, so can put a state that dispersion binds, as it does a large adsorbed molecule, far too high.", "search": "Paths were searched with the potential PET-MAD (PET-MAD-S 1.6, learned from r²SCAN without spin), with D3(BJ) added. From 26 choices of reacting atoms it relaxed 314 poses with the bonds half made, tried to climb from 54 of them to saddles, and drove the bonds from 30 other starts, and found 11 paths, repeats included. The choices were of these sorts: at an OH bonded to one Hf, with that group's own hydrogen; at an OH bonded to two Hf, with that group's own hydrogen; at an OH bonded to two Hf, with the proton of a neighbour, an OH bonded to one Hf; at an OH bonded to one Hf, with the proton of a neighbour, an OH bonded to two Hf; at an O atom bonded to three Hf, with the proton of a neighbour, an OH bonded to two Hf; at an O atom bonded to three Hf, with the proton of a neighbour, an OH bonded to one Hf; at an OH bonded to one Hf, with that group's own hydrogen, from a start that also touches an O atom bonded to three Hf; at an OH bonded to two Hf, with that group's own hydrogen, from a start that also touches an OH bonded to one Hf; and 2 more. A second learned potential made 144 further searches for saddles and relaxed 200 poses of the adsorbed gas. The path that is given began as the second potential's proposal. 5 of the lowest paths were then tried in DFT. Each saddle has a negative curvature in DFT, and was followed down on both sides. A lower path, or another reaction altogether, may exist. Any barrier between the gas and the path's start wasn't searched for in DFT.", "zero_point_terms": "They are harmonic, from the vibrations of 12 atoms at and around the reacting bonds, with all the others held. Each is for r²SCAN+rVV10's own states, and needn't suit a method whose value is between others.", "warnings": "The optimiser's points go through the program's interface for dynamics, which can warn of a trajectory's energy whenever the search jumps to an unrelated structure. A real change of electronic state at a given structure shows against its single point, and is then listed as a doubt."}, "known_errors": ["This sort of step missed our check against measurements. Against 4 measured apparent activation energies, of silanes with silica's OH and of water with Al–CH₃, with zero-point terms added, r²SCAN+rVV10 was off by 0.27 eV on average (31% of their mean size), and too low in 2. On the same structures the error was 0.26 eV (30%) in HSE06-D3(BJ), 0.28 eV (33%) in rev-vdW-DF2, 0.48 eV (56%) in RPBE. Of 5 differences over 0.3 eV between those cases, r²SCAN+rVV10 had the right sign in 3, and was off by 0.45 eV (55%) on average. One reference was measured in supercritical CO₂, and one is our slope through two measured rates. No barrier of a metal precursor, or on a nitride, was checked. As a rough test of energies, one molecule's ligand exchanges in r²SCAN+rVV10 released this share of a whole cycle's measured heat, which includes the film's condensation: 72% for Al₂O₃.", "In 97 random steps of this kind, searched with one potential, a second search with twice the tries found a path more than 0.1 eV lower, or one with no barrier, in 16, where barriers averaged 0.9 eV. Three slower ones hadn't ended, and neither search can find a mechanism that wasn't among its routes.", "On our structures, mostly of non-metals, VASP's single points repeated 133 of r²SCAN+rVV10's barriers to 0.008 eV on average (1% of their mean size), and 159 reaction energies to 0.012 eV (1%). A finer k-mesh moved such values by under 0.01 eV on average (under 1%), and by 0.17 eV at most.", "Energies are electronic ones, extrapolated to no smearing, with no zero-point, thermal or entropy terms and no spin–orbit coupling. They hold for this slab and coverage, and the slab's size wasn't varied for this case."], "doubts": ["Some of these results are doubtful; see the notes after them."], "reacting_bonds": {"site_and_mechanism": "at an OH bonded to two Hf, with that group's own hydrogen, from a start that also touches an O atom bonded to three Hf", "bonds_to_form": ["H118–Br128", "Hf127–O115"], "bonds_to_break": ["O115–H118"], "pairs_that_the_search_drew_together": ["Hf127–O95"], "bonds_free_to_break_or_stay": ["Hf127–Br128"]}, "outcome": "5 saddles were found on the path. The path's largest rise is from intermediate 1 to the products apart.", "values": [{"quantity": "barrier", "definition": "The energy of saddle 1 less that of the path's start. It's the path's largest rise from a minimum to a later saddle. In RPBE, another of the path's saddles or minima gives a larger value, which is the one given.", "eV": {"r²SCAN+rVV10": 0.79, "HSE06-D3(BJ)": 0.8, "rev-vdW-DF2": 0.71, "RPBE": 0.77, "ωB97M-V": 0.9}, "agreement": "The slab's 4 methods with dispersion span 0.19 eV, or 24% of r²SCAN+rVV10's value.", "zero_point_term_to_add_eV": {"r²SCAN+rVV10": -0.07}}, {"quantity": "saddle's energy from the gas"}, {"quantity": "reverse barrier, out of an earlier well", "definition": "The energy of saddle 1 less that of intermediate 1. It's the largest such rise on the way back from the path's end. Intermediate 1 comes before the step's own change is complete, and from the path's end back to it the largest rise is only 0.58 eV in r²SCAN+rVV10.", "eV": {"r²SCAN+rVV10": 1.16, "HSE06-D3(BJ)": 1.16, "rev-vdW-DF2": 1.04, "RPBE": 0.91, "ωB97M-V": 1.19}, "agreement": "The slab's 4 methods with dispersion span 0.15 eV, or 13% of r²SCAN+rVV10's value.", "zero_point_term_to_add_eV": {"r²SCAN+rVV10": -0.07}}, {"quantity": "largest rise", "definition": "Each method's own largest rise from one state to a later one, between the reactants and the products, among the states that it calculated. In r²SCAN+rVV10 it's from intermediate 1 to the products apart.", "eV": {"r²SCAN+rVV10": 1.31, "HSE06-D3(BJ)": 1.37, "rev-vdW-DF2": 1.07, "RPBE": 0.77, "ωB97M-V": 1.27}, "agreement": "The slab's 4 methods with dispersion span 0.30 eV, or 23% of r²SCAN+rVV10's value.", "zero_point_term_to_add_eV": {"r²SCAN+rVV10": -0.17}}, {"quantity": "adsorption energy", "definition": "The energy of the path's start less that of the reactants apart. It's negative where the gas binds, before it reacts. Only places near the reacting sites were searched.", "eV": {"r²SCAN+rVV10": -2.83, "HSE06-D3(BJ)": -3.19, "rev-vdW-DF2": -2.22, "RPBE": -0.17, "ωB97M-V": -3.07}, "agreement": "The slab's 4 methods with dispersion agree on the sign, and span 0.97 eV, or 34% of r²SCAN+rVV10's value. RPBE, without dispersion, has the same sign as r²SCAN+rVV10.", "zero_point_term_to_add_eV": {"r²SCAN+rVV10": 0.02}}, {"quantity": "reaction energy", "definition": "The energy of the products apart less that of the reactants apart. It's negative where the step releases energy. The surface after was relaxed from this path's end, and may not be in its lowest form.", "eV": {"r²SCAN+rVV10": -1.89, "HSE06-D3(BJ)": -2.18, "rev-vdW-DF2": -1.49, "RPBE": -0.11, "ωB97M-V": -2.09}, "agreement": "The slab's 4 methods with dispersion agree on the sign, and span 0.69 eV, or 37% of r²SCAN+rVV10's value. RPBE, without dispersion, has the same sign as r²SCAN+rVV10.", "zero_point_term_to_add_eV": {"r²SCAN+rVV10": -0.15}}, {"quantity": "reaction energy before anything leaves", "definition": "The energy of the path's end less that of the reactants apart.", "eV": {"r²SCAN+rVV10": -2.58, "HSE06-D3(BJ)": -2.91, "rev-vdW-DF2": -2.06, "RPBE": -0.08, "ωB97M-V": -2.75}, "agreement": "The slab's 4 methods with dispersion agree on the sign, and span 0.85 eV, or 33% of r²SCAN+rVV10's value. RPBE, without dispersion, has the same sign as r²SCAN+rVV10.", "zero_point_term_to_add_eV": {"r²SCAN+rVV10": -0.11}}, {"quantity": "desorption energy of what leaves", "definition": "The energy of the products apart less that of the path's end. It includes the surface's relaxation afterwards, and no barrier to it was searched for.", "eV": {"r²SCAN+rVV10": 0.69, "HSE06-D3(BJ)": 0.73, "rev-vdW-DF2": 0.58, "RPBE": -0.04, "ωB97M-V": 0.65}, "agreement": "The slab's 4 methods with dispersion agree on the sign, and span 0.15 eV, or 22% of r²SCAN+rVV10's value. RPBE, without dispersion, has the opposite sign to r²SCAN+rVV10.", "zero_point_term_to_add_eV": {"r²SCAN+rVV10": -0.04}}], "rate_constants": {"about": "log₁₀ of rates in s⁻¹ over one saddle at one site, by harmonic transition-state theory. Each takes its method's energies, and r²SCAN+rVV10's quantum vibrations of the atoms that the zero-point terms cover, with those under 50 cm⁻¹ raised to that. The spread is that of the methods with dispersion. It isn't the whole error, since tunnelling, other paths, anharmonic motion and the other atoms' entropy are left out. None is given where a barrier is too low for the theory, or from a molecule that the method binds by under 3kT. They haven't been checked against measurements, and aren't rates of growth or etching.", "tables": [{"of": "From the path's start over saddle 1. The molecule can desorb instead, so this doesn't rank gases by how readily they react. In RPBE another saddle or minimum gives a larger rise, so there the step is probably slower. The products lie above this saddle, so the whole step can be far slower.", "rates": [{"celsius": 100, "log10_per_second": {"r²SCAN+rVV10": 2.9, "HSE06-D3(BJ)": 2.8, "rev-vdW-DF2": 4.1, "RPBE": 6.8, "ωB97M-V": 1.4}, "spread_in_decades": 2.7}, {"celsius": 200, "log10_per_second": {"r²SCAN+rVV10": 5.0, "HSE06-D3(BJ)": 4.9, "rev-vdW-DF2": 5.9, "RPBE": 8.1, "ωB97M-V": 3.8}, "spread_in_decades": 2.1}, {"celsius": 300, "log10_per_second": {"r²SCAN+rVV10": 6.3, "HSE06-D3(BJ)": 6.2, "rev-vdW-DF2": 7.1, "RPBE": 8.9, "ωB97M-V": 5.3}, "spread_in_decades": 1.8}, {"celsius": 400, "log10_per_second": {"r²SCAN+rVV10": 7.2, "HSE06-D3(BJ)": 7.2, "rev-vdW-DF2": 7.9, "RPBE": null, "ωB97M-V": 6.4}, "spread_in_decades": 1.5}]}, {"of": "Backwards from intermediate 1 over saddle 1.", "rates": [{"celsius": 100, "log10_per_second": {"r²SCAN+rVV10": -2.3, "HSE06-D3(BJ)": -2.2, "rev-vdW-DF2": -0.7, "RPBE": 1.0, "ωB97M-V": -2.7}, "spread_in_decades": 2.0}, {"celsius": 200, "log10_per_second": {"r²SCAN+rVV10": 0.8, "HSE06-D3(BJ)": 0.9, "rev-vdW-DF2": 2.0, "RPBE": 3.4, "ωB97M-V": 0.5}, "spread_in_decades": 1.5}, {"celsius": 300, "log10_per_second": {"r²SCAN+rVV10": 2.8, "HSE06-D3(BJ)": 2.9, "rev-vdW-DF2": 3.8, "RPBE": 5.0, "ωB97M-V": 2.5}, "spread_in_decades": 1.3}, {"celsius": 400, "log10_per_second": {"r²SCAN+rVV10": 4.3, "HSE06-D3(BJ)": 4.3, "rev-vdW-DF2": 5.1, "RPBE": 6.1, "ωB97M-V": 4.0}, "spread_in_decades": 1.1}]}]}, "notes": ["Where two minima follow each other on the path, the saddle between them wasn't located. They can differ in conformation or in bonding.", "A separate search over sites and conformers found no product of this equation alone that lies more than 0.05 eV below this path's.", "The first search's path had its top at -1.84 eV from the reactants apart in r²SCAN+rVV10, and a saddle at which none of the step's bonds was clearly changing. So the search was repeated from another seed. This record gives the second path. The first's last energy is -1.58 eV."], "states": {"about": "All of these are r²SCAN+rVV10's, unless a key names another method. An atom's number is its place in the cell, and a bonded neighbour is any atom within about 1.3 times the sum of the covalent radii, which at a saddle can be a mere contact. Energies count from the surface before the step, with any arriving gas far away. An imaginary wavenumber is from DFT's curvature along a direction that the optimiser's model gave, so its size is a lower limit. Stiff vibrations are the harmonic ones above 1300 cm⁻¹, of the atoms around the reacting bonds alone. A slab's gap and edges are those of the whole thin slab at its k-points, surface states and underside included, so they aren't the material's own. Where a molecule has no bound empty level, its LUMO is a state of its box. The dipole is the whole cell's, and is positive where its positive end is on top.", "in_order": [{"state": "the surface before the step", "is": "a minimum", "lengths_Å": {"O115–H118": 0.99}, "stiff_vibrations_per_cm": [3171], "bonded_neighbours_Å": {"O95": "Hf108 2.05, Hf97 2.07, Hf101 2.13", "O115": "H118 0.99, Hf108 2.12, Hf92 2.17", "H118": "O115 0.99"}, "bader_charges_e": {"O95": -1.33, "O115": -1.32, "H118": 0.63}, "gap_eV": {"r²SCAN+rVV10": 4.86, "HSE06-D3(BJ)": 5.98}, "band_edges_from_the_vacuum_eV": {"r²SCAN+rVV10": {"highest_filled": -7.01, "lowest_empty": -2.15}, "HSE06-D3(BJ)": {"highest_filled": -7.74, "lowest_empty": -1.76}}, "dipole_e_Å": 0.01}, {"state": "the arriving gas", "is": "a molecule of HfBr₄", "lengths_Å": {"Hf127–Br128": 2.45}, "bonded_neighbours_Å": {"Hf127": "Br129 2.45, Br130 2.45, Br131 2.45, Br128 2.45", "Br128": "Hf127 2.45"}, "bader_charges_e": {"Hf127": 2.22, "Br128": -0.56}, "homo_lumo_gap_eV": {"r²SCAN+rVV10": 5.02, "HSE06-D3(BJ)": 5.81}}, {"state": "the path's start", "is": "a minimum", "energy_eV": -2.83, "lengths_Å": {"H118–Br128": 3.48, "Hf127–O115": 2.27, "O115–H118": 0.97, "Hf127–O95": 2.17, "Hf127–Br128": 2.77}, "stiff_vibrations_per_cm": [3723], "bonded_neighbours_Å": {"O95": "Hf97 2.15, Hf127 2.17, Hf108 2.21, Hf101 2.44", "O115": "H118 0.97, Hf92 2.26, Hf127 2.27, Hf108 2.37", "H118": "O115 0.97", "Hf127": "O121 2.07, O95 2.17, O115 2.27, Br131 2.51, Br128 2.77, Br130 2.79, Br129 2.79", "Br128": "Hf127 2.77, Hf100 3.12"}, "bader_charges_e": {"O95": -1.37, "O115": -1.31, "H118": 0.6, "Hf127": 2.49, "Br128": -0.66, "sum over the atoms from the gas": -0.03}, "gap_eV": {"r²SCAN+rVV10": 3.73, "HSE06-D3(BJ)": 4.57}, "dipole_e_Å": -0.77, "other_bonds_since_the_reactants": "Hf100–Br128, Hf101–Br129, Hf108–Br130 and O121–Hf127 formed"}, {"state": "saddle 1", "is": "a saddle", "energy_eV": -2.04, "lengths_Å": {"H118–Br128": 1.87, "Hf127–O115": 2.2, "O115–H118": 1.06, "Hf127–O95": 2.24, "Hf127–Br128": 3.53}, "angles_deg": {"O115–H118–Br128": 157, "Hf127–Br128–H118": 44, "H118–O115–Hf127": 97, "Br128–Hf127–O115": 54}, "imaginary_wavenumber_per_cm": 57, "stiff_vibrations_per_cm": [2119], "bonded_neighbours_Å": {"O95": "Hf97 2.16, Hf108 2.21, Hf127 2.24, Hf101 2.32", "O115": "H118 1.06, Hf127 2.20, Hf92 2.21, Hf108 2.27", "H118": "O115 1.06, Br128 1.87", "Hf127": "O121 2.03, O115 2.20, O95 2.24, Br131 2.49, Br130 2.65, Br129 2.67", "Br128": "H118 1.87"}, "bader_charges_e": {"O95": -1.37, "O115": -1.35, "H118": 0.56, "Hf127": 2.5, "Br128": -0.7}, "gap_eV": {"r²SCAN+rVV10": 2.85, "HSE06-D3(BJ)": 3.64}, "dipole_e_Å": -0.94, "other_bonds_since_the_reactants": "Hf101–Br129, Hf108–Br130 and O121–Hf127 formed"}, {"state": "intermediate 1", "is": "a minimum", "energy_eV": -3.2, "lengths_Å": {"H118–Br128": 3.79, "Hf127–O115": 2.25, "O115–H118": 0.97, "Hf127–O95": 2.07, "Hf127–Br128": 5.7}, "stiff_vibrations_per_cm": [3708], "bonded_neighbours_Å": {"O95": "Hf127 2.07, Hf97 2.20, Hf108 2.24, Hf101 2.38", "O115": "H118 0.97, Hf127 2.25, Hf92 2.30, Hf108 2.38", "H118": "O115 0.97", "Hf127": "O121 2.03, O95 2.07, O115 2.25, Br131 2.51, Br129 2.59, Br130 2.67", "Br128": "Hf106 2.65"}, "bader_charges_e": {"O95": -1.36, "O115": -1.31, "H118": 0.61, "Hf127": 2.5, "Br128": -0.67}, "gap_eV": {"r²SCAN+rVV10": 3.26, "HSE06-D3(BJ)": 4.09}, "dipole_e_Å": -0.58, "other_bonds_since_the_reactants": "Hf101–Br129, Hf106–Br128, Hf108–Br130 and O121–Hf127 formed"}, {"state": "saddle 2", "is": "a saddle", "energy_eV": -3.07, "lengths_Å": {"H118–Br128": 3.6, "Hf127–O115": 2.24, "O115–H118": 0.97, "Hf127–O95": 2.07, "Hf127–Br128": 5.62}, "angles_deg": {"O115–H118–Br128": 121, "Hf127–Br128–H118": 23, "H118–O115–Hf127": 110, "Br128–Hf127–O115": 40}, "imaginary_wavenumber_per_cm": 560, "stiff_vibrations_per_cm": [3703], "bonded_neighbours_Å": {"O95": "Hf127 2.07, Hf97 2.20, Hf108 2.25, Hf101 2.38", "O115": "H118 0.97, Hf127 2.24, Hf92 2.30, Hf108 2.39", "H118": "O115 0.97", "Hf127": "O121 2.03, O95 2.07, O115 2.24, Br131 2.51, Br129 2.60, Br130 2.67", "Br128": "Hf106 2.67"}, "bader_charges_e": {"O95": -1.36, "O115": -1.32, "H118": 0.61, "Hf127": 2.51, "Br128": -0.68}, "gap_eV": {"r²SCAN+rVV10": 3.33, "HSE06-D3(BJ)": 4.17}, "dipole_e_Å": -0.54, "other_bonds_since_the_reactants": "Hf101–Br129, Hf106–Br128, Hf108–Br130, H119–O122 and O121–Hf127 formed, and O116–H119 parted"}, {"state": "intermediate 2", "is": "a minimum", "energy_eV": -3.11, "lengths_Å": {"H118–Br128": 3.64, "Hf127–O115": 2.24, "O115–H118": 0.97, "Hf127–O95": 2.07, "Hf127–Br128": 5.65}, "other_bonds_since_the_reactants": "Hf101–Br129, Hf106–Br128, Hf108–Br130, H119–O122 and O121–Hf127 formed, and O116–H119 parted"}, {"state": "saddle 3", "is": "a saddle", "energy_eV": -2.6, "lengths_Å": {"H118–Br128": 2.26, "Hf127–O115": 2.23, "O115–H118": 0.99, "Hf127–O95": 2.07, "Hf127–Br128": 4.87}, "angles_deg": {"O115–H118–Br128": 157, "Hf127–Br128–H118": 15, "H118–O115–Hf127": 111, "Br128–Hf127–O115": 32}, "imaginary_wavenumber_per_cm": 35, "stiff_vibrations_per_cm": [3248], "bonded_neighbours_Å": {"O95": "Hf127 2.07, Hf97 2.19, Hf108 2.23, Hf101 2.40", "O115": "H118 0.99, Hf127 2.23, Hf92 2.28, Hf108 2.36", "H118": "O115 0.99", "Hf127": "O121 2.04, O95 2.07, O115 2.23, Br131 2.51, Br129 2.60, Br130 2.65", "Br128": "Hf98 3.09, Hf102 3.27"}, "bader_charges_e": {"O95": -1.36, "O115": -1.34, "H118": 0.6, "Hf127": 2.51, "Br128": -0.72}, "gap_eV": {"r²SCAN+rVV10": 3.83, "HSE06-D3(BJ)": 4.68}, "dipole_e_Å": -0.5, "other_bonds_since_the_reactants": "Hf98–Br128, Hf101–Br129, Hf102–Br128, Hf108–Br130, H119–O122 and O121–Hf127 formed, and O116–H119 parted"}, {"state": "intermediate 3", "is": "a minimum", "energy_eV": -3.11, "lengths_Å": {"H118–Br128": 2.72, "Hf127–O115": 2.25, "O115–H118": 0.98, "Hf127–O95": 2.08, "Hf127–Br128": 5.15}, "other_bonds_since_the_reactants": "Hf101–Br129, Hf102–Br128, Hf108–Br130, H119–O122 and O121–Hf127 formed, and O116–H119 parted"}, {"state": "saddle 4", "is": "a saddle", "energy_eV": -3.0, "lengths_Å": {"H118–Br128": 2.73, "Hf127–O115": 2.25, "O115–H118": 0.98, "Hf127–O95": 2.08, "Hf127–Br128": 5.17}, "angles_deg": {"O115–H118–Br128": 160, "Hf127–Br128–H118": 20, "H118–O115–Hf127": 111, "Br128–Hf127–O115": 38}, "imaginary_wavenumber_per_cm": 693, "stiff_vibrations_per_cm": [3507], "bonded_neighbours_Å": {"O95": "Hf127 2.08, Hf97 2.19, Hf108 2.22, Hf101 2.41", "O115": "H118 0.98, Hf127 2.25, Hf92 2.30, Hf108 2.37", "H118": "O115 0.98", "Hf127": "O121 2.04, O95 2.08, O115 2.25, Br131 2.51, Br129 2.60, Br130 2.65", "Br128": "Hf102 2.73"}, "bader_charges_e": {"O95": -1.36, "O115": -1.33, "H118": 0.61, "Hf127": 2.51, "Br128": -0.71}, "gap_eV": {"r²SCAN+rVV10": 3.6, "HSE06-D3(BJ)": 4.44}, "dipole_e_Å": -0.65, "other_bonds_since_the_reactants": "Hf101–Br129, Hf102–Br128, Hf108–Br130, H119–O122 and O121–Hf127 formed, and O116–H119 parted"}, {"state": "intermediate 4", "is": "a minimum", "energy_eV": -3.18, "lengths_Å": {"H118–Br128": 2.76, "Hf127–O115": 2.26, "O115–H118": 0.98, "Hf127–O95": 2.08, "Hf127–Br128": 5.16}, "other_bonds_since_the_reactants": "Hf101–Br129, Hf102–Br128, Hf108–Br130 and O121–Hf127 formed"}, {"state": "intermediate 5", "is": "a minimum", "energy_eV": -3.1, "lengths_Å": {"H118–Br128": 2.68, "Hf127–O115": 2.23, "O115–H118": 0.98, "Hf127–O95": 2.09, "Hf127–Br128": 5.07}, "other_bonds_since_the_reactants": "Hf101–Br129, Hf102–Br128, Hf108–Br130 and O121–Hf127 formed"}, {"state": "saddle 5", "is": "a saddle", "energy_eV": -2.48, "lengths_Å": {"H118–Br128": 1.55, "Hf127–O115": 2.06, "O115–H118": 1.58, "Hf127–O95": 2.16, "Hf127–Br128": 4.39}, "angles_deg": {"O115–H118–Br128": 175, "Hf127–Br128–H118": 24, "H118–O115–Hf127": 112, "Br128–Hf127–O115": 40}, "imaginary_wavenumber_per_cm": 154, "bonded_neighbours_Å": {"O95": "Hf127 2.16, Hf97 2.16, Hf108 2.21, Hf101 2.34", "O115": "Hf127 2.06, Hf92 2.22, Hf108 2.28", "H118": "Br128 1.55", "Hf127": "O121 2.04, O115 2.06, O95 2.16, Br131 2.50, Br130 2.65, Br129 2.72", "Br128": "H118 1.55, Hf102 3.00"}, "bader_charges_e": {"O95": -1.37, "O115": -1.31, "H118": 0.34, "Hf127": 2.51, "Br128": -0.38}, "gap_eV": {"r²SCAN+rVV10": 3.82, "HSE06-D3(BJ)": 4.68}, "dipole_e_Å": -0.57, "other_bonds_since_the_reactants": "Hf101–Br129, Hf102–Br128, Hf108–Br130 and O121–Hf127 formed"}, {"state": "the path's end", "is": "a minimum", "energy_eV": -2.58, "lengths_Å": {"H118–Br128": 1.46, "Hf127–O115": 1.99, "O115–H118": 2.97, "Hf127–O95": 2.19, "Hf127–Br128": 4.94}, "stiff_vibrations_per_cm": [2149], "bonded_neighbours_Å": {"O95": "Hf97 2.15, Hf127 2.19, Hf108 2.23, Hf101 2.26", "O115": "Hf127 1.99, Hf92 2.13, Hf108 2.26", "H118": "Br128 1.46", "Hf127": "O115 1.99, O121 2.04, O95 2.19, Br131 2.51, Br130 2.69, Br129 2.73", "Br128": "H118 1.46, Hf102 3.03"}, "bader_charges_e": {"O95": -1.37, "O115": -1.31, "H118": 0.21, "Hf127": 2.51, "Br128": -0.22}, "gap_eV": {"r²SCAN+rVV10": 4.05, "HSE06-D3(BJ)": 4.91}, "dipole_e_Å": -0.48, "other_bonds_since_the_reactants": "Hf101–Br129, Hf102–Br128, Hf108–Br130 and O121–Hf127 formed"}, {"state": "the surface after the step", "is": "a minimum", "lengths_Å": {"Hf127–O115": 1.99, "Hf127–O95": 2.21}, "bonded_neighbours_Å": {"O95": "Hf97 2.15, Hf127 2.21, Hf108 2.24, Hf101 2.26", "O115": "Hf127 1.99, Hf92 2.11, Hf108 2.26", "Hf127": "O115 1.99, O121 2.05, O95 2.21, Br131 2.51, Br130 2.66, Br129 2.75"}, "bader_charges_e": {"O95": -1.37, "O115": -1.31, "Hf127": 2.51}, "gap_eV": {"r²SCAN+rVV10": 3.91, "HSE06-D3(BJ)": 4.78}, "band_edges_from_the_vacuum_eV": {"r²SCAN+rVV10": {"highest_filled": -7.25, "lowest_empty": -3.34}, "HSE06-D3(BJ)": {"highest_filled": -7.78, "lowest_empty": -3.0}}, "dipole_e_Å": -0.55, "other_bonds_since_the_reactants": "Hf101–Br129, Hf108–Br130 and O121–Hf127 formed"}, {"state": "the leaving gas", "is": "a molecule of HBr", "lengths_Å": {"H118–Br128": 1.42}, "stiff_vibrations_per_cm": [2637], "bonded_neighbours_Å": {"H118": "Br128 1.42", "Br128": "H118 1.42"}, "bader_charges_e": {"H118": 0.13, "Br128": -0.13}, "homo_lumo_gap_eV": {"r²SCAN+rVV10": 6.8, "HSE06-D3(BJ)": 7.32}}]}, "structures": {"about": "Positions in Å of the reacting groups and the atoms that hold them, with the vacuum along +z. The slab is periodic in its plane, so two bonded atoms may be printed a cell apart. The minima and saddles are r²SCAN+rVV10's.", "the path's start": "Hf92 7.77 5.34 14.45; O95 6.46 8.65 15.42; Hf97 8.35 9.37 14.68; Hf98 7.59 1.95 14.80; Hf100 10.74 6.89 14.91; Hf101 5.15 10.67 14.97; Hf102 4.49 3.22 14.79; Hf106 5.67 14.51 15.02; Hf108 4.90 7.12 15.11; O115 6.81 6.30 16.26; H118 6.56 5.57 16.83; O121 8.37 9.66 16.82; Hf127 7.03 8.22 17.47; Br128 9.53 7.09 17.78; Br129 5.56 10.58 17.70; Br130 4.46 7.19 17.82; Br131 7.06 8.28 19.98", "saddle 1": "Hf92 7.76 5.37 14.49; O95 6.37 8.71 15.39; Hf97 8.34 9.31 14.73; Hf98 7.59 1.96 14.82; Hf100 10.78 6.89 14.79; Hf101 5.15 10.64 14.98; Hf102 4.49 3.21 14.79; Hf106 5.67 14.52 15.05; Hf108 4.89 7.10 15.07; O115 6.74 6.39 16.17; H118 6.82 5.64 16.91; O121 8.39 8.97 16.86; Hf127 6.68 8.11 17.53; Br128 7.47 4.79 18.44; Br129 5.57 10.52 17.77; Br130 4.23 7.16 17.83; Br131 7.51 8.29 19.87", "saddle 2": "Hf92 7.78 5.37 14.47; O95 6.40 8.65 15.38; Hf97 8.38 9.33 14.70; Hf98 7.62 1.96 14.75; Hf100 10.79 6.91 14.77; Hf101 5.15 10.62 14.90; Hf102 4.49 3.19 14.79; Hf106 5.62 14.54 15.22; Hf108 4.84 7.06 15.06; O115 6.77 6.35 16.28; H118 6.65 5.62 16.90; O121 8.37 9.24 16.87; Hf127 6.66 8.29 17.40; Br128 9.38 3.38 17.61; Br129 5.56 10.60 17.85; Br130 4.27 7.19 17.88; Br131 7.84 7.30 19.37", "saddle 3": "Hf92 7.78 5.40 14.42; O95 6.39 8.70 15.40; Hf97 8.36 9.35 14.69; Hf98 7.59 2.01 14.79; Hf100 10.77 6.89 14.78; Hf101 5.11 10.68 14.97; Hf102 4.51 3.22 14.83; Hf106 5.69 14.53 15.05; Hf108 4.87 7.11 15.03; O115 6.75 6.35 16.22; H118 6.61 5.55 16.80; O121 8.40 9.20 16.86; Hf127 6.69 8.24 17.40; Br128 6.56 3.37 17.37; Br129 5.66 10.57 17.91; Br130 4.29 7.20 17.86; Br131 7.91 7.21 19.33", "saddle 4": "Hf92 7.77 5.36 14.47; O95 6.39 8.66 15.38; Hf97 8.36 9.32 14.72; Hf98 7.57 1.97 14.72; Hf100 10.77 6.88 14.81; Hf101 5.13 10.67 14.94; Hf102 4.46 3.20 14.95; Hf106 5.67 14.51 15.04; Hf108 4.85 7.11 15.01; O115 6.68 6.30 16.26; H118 6.39 5.55 16.82; O121 8.35 9.17 16.88; Hf127 6.61 8.24 17.41; Br128 5.01 3.34 17.63; Br129 5.56 10.57 17.86; Br130 4.20 7.22 17.80; Br131 7.77 7.25 19.40", "saddle 5": "Hf92 7.73 5.39 14.53; O95 6.38 8.69 15.33; Hf97 8.35 9.33 14.72; Hf98 7.60 1.95 14.78; Hf100 10.77 6.89 14.80; Hf101 5.16 10.65 14.95; Hf102 4.48 3.21 14.87; Hf106 5.67 14.52 15.04; Hf108 4.87 7.11 15.01; O115 6.62 6.29 16.23; H118 6.00 5.07 17.01; O121 8.36 9.02 16.86; Hf127 6.66 8.01 17.36; Br128 5.34 3.84 17.67; Br129 5.63 10.49 17.81; Br130 4.14 7.29 17.81; Br131 7.78 7.15 19.43", "the path's end": "Hf92 7.72 5.41 14.56; O95 6.37 8.75 15.31; Hf97 8.35 9.34 14.70; Hf98 7.60 1.96 14.80; Hf100 10.77 6.89 14.79; Hf101 5.16 10.63 14.96; Hf102 4.48 3.21 14.86; Hf106 5.67 14.52 15.03; Hf108 4.90 7.10 15.03; O115 6.73 6.42 16.15; H118 4.82 4.89 17.84; O121 8.38 9.11 16.84; Hf127 6.74 8.01 17.34; Br128 4.93 3.44 17.85; Br129 5.58 10.43 17.83; Br130 4.25 7.12 17.89; Br131 7.92 7.17 19.38"}, "notes_on_the_results": {"doubts": ["Off the path, the search met a minimum at -3.01 eV in r²SCAN+rVV10, in which bonds have already changed (H118–O121 formed, and O115–H118 parted). So there may be an easier way, and no value counts from it.", "By saddle 2, O116–H119 parted too. The equation doesn't show that, and the energies include it."]}, "run_times": ["search for the step's paths with the learned potential PET-MAD and D3(BJ), 2 runs (131 atoms): 5,065 to 5,904 s each on 16 vCPUs (Intel Xeon).", "first guesses at the step's saddles with the learned potential PET-MAD and D3(BJ), 2 runs (131 atoms): 379 to 442 s each on 16 vCPUs (AMD EPYC, Intel Xeon).", "searches for saddles and their ends with a learned potential, and not DFT, 6 runs (131 atoms): 10 to 425 s each on one shared H100.", "turning groups about their bonds, with no energies, 2 runs: 2 to 3 s each on 4 vCPUs (Intel Xeon).", "relaxations with a learned potential, and not DFT, 3 runs (129 to 131 atoms): 35 to 38 s each on one shared H100.", "checks of the proposed structures with the learned potential PET-MAD and D3(BJ), 3 runs (131 atoms): 61 to 386 s each on 8 vCPUs (AMD EPYC).", "r²SCAN+rVV10 relaxation in our DFT code, with the learned potential PET-MAD choosing the steps, 12 runs (126 to 131 atoms): 44 to 181 s each on 16 vCPUs (AMD EPYC, Intel Xeon).", "r²SCAN+rVV10 single point in our DFT code, with a search for lower electronic states, 34 runs (126 to 131 atoms): 99 to 251 s each on 16 vCPUs (AMD EPYC, Intel Xeon).", "r²SCAN+rVV10 relaxation of a molecule in our DFT code, with the learned potential PET-MAD choosing the steps, 3 runs (2 to 5 atoms): 24 to 29 s each on 8 vCPUs (AMD EPYC).", "r²SCAN+rVV10 single point of a molecule in our DFT code, with a search for lower electronic states, 3 runs (2 to 5 atoms): 29 to 39 s each on 8 vCPUs (AMD EPYC, Intel Xeon).", "r²SCAN+rVV10 search for saddles and their ends in our DFT code, with the learned potential PET-MAD choosing the steps, 4 runs (131 atoms): 2,423 to 8,617 s each on 16 vCPUs (AMD EPYC).", "search for the lowest product with the learned potential PET-MAD and D3(BJ) (131 atoms): 414 s on 16 vCPUs (Intel Xeon).", "rev-vdW-DF2 single point in our DFT code, with a search for lower electronic states, 3 runs (126 to 131 atoms): 54 to 93 s each on 16 vCPUs (AMD EPYC).", "RPBE single point in our DFT code, with a search for lower electronic states, 3 runs (126 to 131 atoms): 48 to 75 s each on 16 vCPUs (AMD EPYC).", "HSE06-D3(BJ) single point in our DFT code, with a search for lower electronic states, 3 runs (126 to 131 atoms): 23 to 30 s each on one H200.", "ωB97M-V single point in our DFT code, with a search for lower electronic states, 3 runs (126 to 131 atoms): 51 to 59 s each on one H200.", "rev-vdW-DF2 single point of a molecule in our DFT code, with a search for lower electronic states, 3 runs (2 to 5 atoms): 20 to 31 s each on 8 vCPUs (AMD EPYC, Intel Xeon).", "RPBE single point of a molecule in our DFT code, with a search for lower electronic states, 3 runs (2 to 5 atoms): 11 to 20 s each on 8 vCPUs (AMD EPYC, Intel Xeon).", "HSE06-D3(BJ) single point of a molecule in our DFT code, with a search for lower electronic states (5 atoms): 8 s on one H200.", "ωB97M-V single point of a molecule in our DFT code, with a search for lower electronic states (5 atoms): 16 s on one H200.", "HSE06-D3(BJ) single point of a molecule in our DFT code, with a search for lower electronic states, 2 runs (2 atoms): 20 to 22 s each on 8 vCPUs (AMD EPYC, Intel Xeon).", "ωB97M-V single point of a molecule in our DFT code, with a search for lower electronic states, 2 runs (2 atoms): 50 to 60 s each on 8 vCPUs (Intel Xeon).", "rev-vdW-DF2 single points on 8 structures in our DFT code, with a search for lower electronic states (131 atoms): 718 s on 16 vCPUs (AMD EPYC).", "RPBE single points on 8 structures in our DFT code, with a search for lower electronic states (131 atoms): 734 s on 16 vCPUs (Intel Xeon).", "HSE06-D3(BJ) single points on 8 structures in our DFT code, with a search for lower electronic states (131 atoms): 176 s on one H200.", "ωB97M-V single points on 8 structures in our DFT code, with a search for lower electronic states (131 atoms): 381 s on one H200.", "r²SCAN+rVV10 force constants by finite differences in our DFT code, 20 runs (126 to 131 atoms): 549 to 1,985 s each on 16 vCPUs (AMD EPYC, Intel Xeon).", "r²SCAN+rVV10 force constants by finite differences in our DFT code, 3 runs (2 to 5 atoms): 35 to 154 s each on 8 vCPUs (AMD EPYC, Intel Xeon).", "rev-vdW-DF2 single points on 9 structures in our DFT code, with a search for lower electronic states (131 atoms): 952 s on 16 vCPUs (AMD EPYC).", "RPBE single points on 9 structures in our DFT code, with a search for lower electronic states (131 atoms): 699 s on 16 vCPUs (AMD EPYC).", "HSE06-D3(BJ) single points on 9 structures in our DFT code, with a search for lower electronic states (131 atoms): 176 s on one H200.", "ωB97M-V single points on 9 structures in our DFT code, with a search for lower electronic states (131 atoms): 520 s on one H200."]}